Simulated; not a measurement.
{"formula": "RbNaWSe4", "space_group": "P2_1/m", "property": "electric field gradients and quadrupole couplings", "method": {"name": "r²SCAN+rVV10", "program": "dft", "known_error": "In our tests on 74 crystals, 83 quadrupole couplings of various elements lay typically 10% from the measured ones, and within 25% four times in five, though small ones can be far off."}, "notes": ["The gradients are for atoms at rest. Vzz is the tensor's principal value of largest size. A coupling is the size of eQVzz/h, for the isotope's tabulated quadrupole moment Q (Stone, IAEA, INDC(NDS)-0833, 2021). A site's number counts its element's sites in the structure's order.", "Spin–orbit coupling is left out, which can move the gradients at and beside W. In our tests it moved some heavy elements' by next to nothing, and Bi's in Bi₂Se₃ by over half.", "We haven't compared a gradient at W with measurement, so the known error doesn't cover it.", "The remaining notes are on the crystal's structure and ground state.", "The gap in r²SCAN+rVV10 is typically 20 to 30% too narrow, by our tests."], "caution": "Some of these results are doubtful; see the notes after them.", "structure": {"cell": {"a": 6.713, "b": 7.201, "c": 9.344, "beta": 108.78}, "sites": [["Rb", "2e", 0.2261, 0.25, 0.4256], ["Na", "2e", 0.2716, 0.25, 0.9538], ["W", "2e", 0.6982, 0.25, 0.8128], ["Se", "2e", 0.9011, 0.25, 0.0639], ["Se", "2e", 0.8997, 0.25, 0.6513], ["Se", "4f", 0.4775, 0.507, 0.7662]], "relaxed_in": "r²SCAN+rVV10", "starting_structure": "a calculated one from the Alexandria database"}, "values": {"sites": {"Rb": {"Vzz_1e21_V_per_m2": -1.74, "asymmetry": 0.67, "isotope": "87Rb", "quadrupole_coupling_size_MHz": 5.62, "highest_NQR_line_MHz": 3.02}, "Na": {"Vzz_1e21_V_per_m2": 0.48, "asymmetry": 0.71, "Vzz_axis": "along b", "isotope": "23Na", "quadrupole_coupling_size_MHz": 1.2, "highest_NQR_line_MHz": 0.65}, "W": {"Vzz_1e21_V_per_m2": 4.21, "asymmetry": 0.62}, "Se1": {"Vzz_1e21_V_per_m2": 1.15, "asymmetry": 0.2}, "Se2": {"Vzz_1e21_V_per_m2": 2.43, "asymmetry": 0.37}, "Se3": {"Vzz_1e21_V_per_m2": -2.83, "asymmetry": 0.91}}}, "ground_state": {"method": "r²SCAN+rVV10", "program": "dft", "energy_above_hull_meV_per_atom": 27, "magnetic_order": "none"}, "notes_on_the_results": {"notes": ["Where the asymmetry is near 1, Vzz's sign and axis say little."]}, "run_times": {"this_property": ["r²SCAN+rVV10 single point with electric field gradients (14 atoms, 100 k-points): 13 s on 16 vCPUs (Intel Xeon)."]}}